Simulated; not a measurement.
{"formula": "TiNi3", "space_group": "P6_3/mmc", "property": "electric field gradients and quadrupole couplings", "method": {"name": "r²SCAN", "program": "our DFT code", "known_error": "In our tests on 74 crystals, 83 quadrupole couplings of various elements lay typically 10% from the measured ones, and within 25% four times in five, though small ones can be far off."}, "notes": ["The gradients are for atoms at rest. Vzz is the tensor's principal value of largest size. A coupling is the size of eQVzz/h, for the isotope's tabulated quadrupole moment Q (Stone, IAEA, INDC(NDS)-0833, 2021).", "The gradient at Ni is less sure than the known error says. In our repeats of gradients over 0.3 × 10²¹ V/m² that passed our other checks, our DFT code's and VASP's sizes differed by over a quarter at 17 of 48 sites of Ni and 12 of 44 of Ir, against 4% of all others.", "The remaining notes are on the crystal's structure and ground state.", "A crystal with this formula and space group has been made, but this one began from another, predicted structure, and needn't have the same arrangement of atoms."], "caution": "Some of these results are doubtful; see the notes after them.", "structure": {"cell": {"a": 5.054, "c": 4.121}, "sites": [["Ti", "2c", "1/3", "2/3", 0.25], ["Ni", "6h", 0.8383, 0.6766, 0.25]], "relaxed_in": "r²SCAN", "starting_structure": "a calculated one from the Alexandria database"}, "values": {"sites": {"Ti": {"Vzz_1e21_V_per_m2": -1.34, "asymmetry": 0.0, "Vzz_axis": "along c", "isotope": "49Ti", "quadrupole_coupling_size_MHz": 7.99, "highest_NQR_line_MHz": 1.71}, "Ni": {"Vzz_1e21_V_per_m2": 2.98, "asymmetry": 0.51, "isotope": "61Ni", "quadrupole_coupling_size_MHz": 11.7, "highest_NQR_line_MHz": 6.07}}}, "ground_state": {"method": "r²SCAN", "program": "our DFT code", "energy_above_hull_meV_per_atom": 15, "magnetic_order": "none"}, "notes_on_the_results": {"notes": ["At Ni, a coarser mesh of k-points may change the gradient by up to a quarter, or by 0.04 × 10²¹ V/m² where it is small.", "The remaining notes are on the crystal's structure and ground state.", "The crystal lies 15 meV per atom above another structure of this formula, a measured one (COD 1010452) in space group P6_3/mmc too but with its atoms arranged differently."]}, "run_times": {"this_property": ["Our DFT code, r²SCAN single point with electric field gradients (8 atoms, 5,120 k-points): 13 s on 16 vCPUs (AMD EPYC).", "Our DFT code, r²SCAN single point with electric field gradients (8 atoms, 2,704 k-points): 30 s on 4 vCPUs (AMD EPYC).", "Together these used 5.5 vCPU-minutes."]}}